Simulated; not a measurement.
{"series": "The resistance of grain boundaries in NiAl (CsCl type): the misorientation of the (111) twin, on other planes through [1-10]", "what_changes": "the plane's inclination to (111). A member keeps its usual name, which may be another description of the same boundary.", "about": "These values are gathered from the members' own records, and the series may have further members that aren't given here. A pair of members is compared in the methods that have both. The methods disagree on it if two put it in opposite orders, each by more than any stated margin, and it's otherwise too close to tell if one is within that margin. Signs are counted likewise. A percentage is null where the mean size is within the margin. Agreement between methods doesn't show that they're right.", "quantities": [{"quantity": "the specific resistance at 300 K, in fΩ m²", "methods_and_checks": ["Landauer transmission from plane-wave DFT, in r²SCAN, PBEsol and LAK (the meta-GGA of Lebeda, Aschebrock and Kümmel), across one flat, ordered boundary that r²SCAN relaxed from potentials' proposals. The resistance leaves out the perfect crystals' ballistic one. We found no usable measurement of the resistance of a boundary or fault in such a compound. On elemental metals' clean boundaries this method missed its lab check, as in earlier studies, since real polycrystals resisted up to several times as much."], "members": [{"member": "Σ3 (111)[1-10] symmetric tilt boundary, at 0°", "r²SCAN": 0.7, "PBEsol": 0.681, "LAK": 0.718}, {"member": "Σ3 (552)/(112)[1-10] asymmetric tilt boundary, at 19.5°", "note": "Few or none of the search's random starts led straight to this form, so a lower one may well exist.", "r²SCAN": 0.734, "PBEsol": 0.711, "LAK": 0.76}, {"member": "Σ3 (441)/(225)[1-10] asymmetric tilt boundary, at 25.2°", "note": "Few or none of the search's random starts led straight to this form, so a lower one may well exist.", "r²SCAN": 0.725, "PBEsol": 0.7, "LAK": 0.756}, {"member": "Σ3 (110)/(114)[1-10] asymmetric tilt boundary, at 35.3°", "r²SCAN": 0.732, "PBEsol": 0.704, "LAK": 0.764}, {"member": "Σ3 (55-1)/(117)[1-10] asymmetric tilt boundary, at 43.3°", "note": "Few or none of the search's random starts led straight to this form, so a lower one may well exist.", "r²SCAN": 0.708, "PBEsol": 0.68, "LAK": 0.744}, {"member": "Σ3 (22-1)/(001)[1-10] asymmetric tilt boundary, at 54.7°", "r²SCAN": 0.736, "PBEsol": 0.701, "LAK": 0.781}, {"member": "Σ3 (11-1)/(-1-15)[1-10] asymmetric tilt boundary, at 70.5°", "r²SCAN": 0.522, "PBEsol": 0.499, "LAK": 0.552}, {"member": "Σ3 (44-5)/(-2-27)[1-10] asymmetric tilt boundary, at 76.7°", "r²SCAN": 0.431, "PBEsol": 0.413, "LAK": 0.455}, {"member": "Σ3 (112)[1-10] symmetric tilt boundary, at 90°", "r²SCAN": 0.29, "PBEsol": 0.28, "LAK": 0.305}], "agreement": {"margin": 0.02, "all methods": {"on_each_member's_sign": {"agree": 9, "disagree": 0}, "on_each_pair's_order": {"agree": 24, "disagree": 0, "too_close_to_tell": 12}}, "PBEsol against r²SCAN": {"on_each_member's_sign": {"agree": 9, "disagree": 0}, "on_each_pair's_order": {"agree": 26, "disagree": 0, "too_close_to_tell": 10}, "mean_difference": -0.0232, "mean_absolute_difference_as_percent_of_the_mean_size": 3.7, "mean_absolute_difference_in_changes_between_members_as_percent_of_their_mean_size": 4.8}, "LAK against r²SCAN": {"on_each_member's_sign": {"agree": 9, "disagree": 0}, "on_each_pair's_order": {"agree": 26, "disagree": 0, "too_close_to_tell": 10}, "mean_difference": 0.0286, "mean_absolute_difference_as_percent_of_the_mean_size": 4.6, "mean_absolute_difference_in_changes_between_members_as_percent_of_their_mean_size": 6.2}}}]}